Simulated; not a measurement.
{"subject": "Diffusion of one Si adatom on Si(100)-(2×1), with one H on each dimer atom", "series": ["Adatoms on Si(100)-(2×1), with one H on each dimer atom, in which the adatom changes"], "substrate": "The cell has H₂₄Si₅₆ and one adatom, in 10.87 × 10.87 Å at 90°, and is 25.8 Å high. The slab was cut from the bulk crystal, with 7 atomic layers and an H-capped back. The lowest 2 layers and their H are held. Its lattice constants are r²SCAN+rVV10's. This is the flat monohydride, whereas a wafer that was last cleaned in HF is rougher and richer in H. The clean slab was relaxed in each semilocal method, also from one random shake, which found nothing lower by over 0.02 eV.", "method": {"r²SCAN+rVV10": "Plane-wave PAW in the DFT code, with a cutoff of 510 eV (the middle of a smooth one), 2 × 2 k-points shifted off Γ, Gaussian smearing of 0.01 eV extrapolated to zero, and a dipole correction. Spin is collinear, with a free moment. Each site and saddle is converged to 0.03 eV/Å on DFT's own forces, and each saddle's DFT curvature along its path is negative or nearly zero, unless a doubt says otherwise. Forces had an SCF tolerance of 1e-6 eV an atom, which is looser than the default. Each energy had the default, and the program's search for lower electronic states.", "rev-vdW-DF2": "Converged in the same way in the same cell, with a cutoff of 510 eV. r²SCAN+rVV10's points didn't give its barriers, so it had a search of its own, from those paths.", "PBEsol": "Converged in the same way in the same cell, with a cutoff of 510 eV. r²SCAN+rVV10's points didn't give its barriers, so it had a search of its own, from those paths.", "HSE06+D3(BJ)": "Single points on r²SCAN+rVV10's structures, at 510 eV, with the search for lower electronic states. D3 has its published weights, under which its coefficients can jump along a path, so the barriers are HSE06's without it. Only each route's highest saddle was repeated.", "search": "The learned potential PET-MAD-S v1.6.0, corrected to this case's 120 r²SCAN+rVV10 points, proposed the structures. From 15 unlike places it found 14 sites and traced 61 paths between sites. Exchange with the surface's atoms isn't covered. Every energy here is DFT's, but which sites a saddle joins, and the stability of each point in other directions, rest on that corrected potential. Two uncorrected potentials also relaxed starts on and between the surface's caps. DFT tried 4 proposals of theirs, which gave no site under the lowest until then. One more round let routes stop at minima beneath the surface that lie above the lowest site, and gave no clearly lower route on the corrected potential.", "left_out": "The energies have no zero-point or thermal part, and no spin–orbit coupling. The cell is neutral, and the surface has no defects but those named."}, "known_errors": ["Against 87 measured barriers on flat faces, mostly of metals, r²SCAN+rVV10's median error is 26% (0.08 eV), more often too high than too low, which misses our mark of 20%. Between cases that share an adatom or a substrate and differ by over 0.1 eV, it has the right order in 169 of 186 pairs, with a mean error of 47% of the mean difference. The measurements have errors too, and those of different laboratories sometimes differ severalfold. Only 9 of them aren't on metals (Ge(001), Si(001), TiO2(110), graphene), and there the median error is 31% (0.09 eV), or 26% in PBEsol.", "Against 26 measured adsorption energies of metal atoms, nearly all on metals, r²SCAN+rVV10's median error is 26% (0.53 eV; always guessing the measured median gives 15%), and it binds too strongly in 21. That misses our mark of 10%.", "A harder search from other starts, begun on another potential, was made for 19 random cases of this sort (4 slower ones, on the less symmetric faces above all, had not ended, and may do worse). It changed 1 of 18 barriers by over 0.03 eV (+0.12 eV), and 3 more had a value in only one of the searches. Rearranged structures are only met by chance, and it met one over 0.1 eV below the usual search's lowest in 4 of those cases. In one its lowest site was 0.1 eV (3%) lower.", "Thicker or wider slabs of this sort weren't tried with an adatom."], "meanings": "An adsorption energy is from the clean slab and the free atom, and is negative where the atom binds. A barrier for hopping is the highest saddle on the lowest route that was found from the adatom's lowest site to a copy of it, less that site's energy. A structure counts as rearranged, and not as a site, if an atom of the slab has left its place, or if the adatom lies over 2 Å below where it would touch the slab from above (by covalent radii). Hydrogen isn't counted in that height, and at a site the hydrogens may have turned, and one may have left its atom, by up to 4.2 Å.", "doubts": ["Some of these results are doubtful; see the notes after them."], "energies_eV": {"adsorption energy": {"r²SCAN+rVV10": -2.844, "rev-vdW-DF2": -2.852, "PBEsol": -3.109, "HSE06+D3(BJ)": -2.873}, "adsorption energy in the rearranged structure": {"r²SCAN+rVV10": -3.541}}, "not_found": ["The barrier for hopping in the easiest direction isn't given, as the searches disagree on the route. r²SCAN+rVV10's has its top at 1.06 eV, and at 0.94 in PBEsol, whose own search found another at 0.83. Which of them is right wasn't settled.", "Nor is the barrier for hopping in any other direction."], "agreement_between_methods": ["The adsorption energy spans 0.265 eV among these 4 methods, or 9% of their mean size.", "They agree on the sign of each energy that more than one of them gives."], "sites_and_saddles_in_r²SCAN+rVV10": {"lowest site": {"nearest_neighbours_A": "1 H at 1.49, 1 Si at 2.31, 1 Si at 2.33, 1 Si at 2.38", "height_over_the_clean_slab's_outermost_atom_A": -0.64, "most_displaced_atom_of_the_slab": "H, by 2.75 Å, with its neighbours 1 Si at 1.49 Å", "adatom's_Hirshfeld_moment_muB": 0.0, "highest_filled_and_lowest_empty_level_at_the_sampled_k_points_from_the_vacuum_eV": {"r²SCAN+rVV10": [-5.02, -3.55], "HSE06+D3(BJ)": [-5.23, -3.35]}, "atoms_around_the_adatom_A": "Si 0.00 0.00 0.00; H -0.99 1.05 0.39; Si -0.21 -0.34 -2.28; Si 2.23 0.68 -0.15; Si -0.86 -2.06 -0.81; H 2.79 1.24 1.12; Si -1.56 1.19 -3.35; Si 3.66 -1.15 -0.69; Si 0.81 -3.75 -0.77; Si 2.68 2.35 -1.84; Si 1.36 -1.52 -3.49"}, "saddle of the hop in the easiest direction, whose barrier isn't given": {"energy_over_the_lowest_site_eV": 1.057, "nearest_neighbours_A": "1 H at 1.49, 1 Si at 2.28, 1 Si at 2.31, 1 Si at 2.57", "height_over_the_clean_slab's_outermost_atom_A": -0.47, "most_displaced_atom_of_the_slab": "H, by 2.54 Å, with its neighbours 1 Si at 1.49 Å", "adatom's_Hirshfeld_moment_muB": 0.0, "highest_filled_and_lowest_empty_level_at_the_sampled_k_points_from_the_vacuum_eV": {"r²SCAN+rVV10": [-4.93, -3.6], "HSE06+D3(BJ)": [-5.12, -3.41]}, "adatom's_rough_share_of_the_motion_along_the_path": 0.6, "atoms_around_the_adatom_A": "Si 0.00 0.00 0.00; H 0.29 0.48 1.38; Si -0.36 -2.08 -0.87; Si 0.27 -0.22 -2.28; Si 2.42 0.60 -0.64; H 2.65 1.25 0.68; Si -1.04 1.27 -3.51; H -3.79 1.35 0.47; Si 1.31 -3.77 -0.92; Si -2.40 2.66 -2.15"}, "saddle of the hop in another direction, whose barrier isn't given": {"energy_over_the_lowest_site_eV": 1.261, "nearest_neighbours_A": "1 Si at 2.46, 1 Si at 2.48, 1 Si at 2.49, 1 Si at 2.70", "height_over_the_clean_slab's_outermost_atom_A": -1.83, "most_displaced_atom_of_the_slab": "H, by 0.77 Å", "adatom's_Bader_charge_e": 0.01, "adatom's_Hirshfeld_moment_muB": 0.0, "highest_filled_and_lowest_empty_level_at_the_sampled_k_points_from_the_vacuum_eV": {"r²SCAN+rVV10": [-4.47, -3.68], "HSE06+D3(BJ)": [-4.59, -3.47]}, "adatom's_rough_share_of_the_motion_along_the_path": 0.51, "atoms_around_the_adatom_A": "Si 0.00 0.00 0.00; Si 1.78 -1.57 0.67; Si -0.04 -2.39 -0.66; Si -1.34 -0.70 -1.98; Si 2.57 0.41 -0.73; H 1.47 -1.62 2.13; Si -2.91 0.62 -0.72; Si 1.28 1.91 -2.04; Si -2.00 2.44 0.47; H -1.64 2.11 1.88; Si -0.18 3.31 -0.78; Si -0.07 0.60 -3.49"}, "other site 1": {"energy_over_the_lowest_site_eV": 0.045, "nearest_neighbours_A": "1 H at 1.50, 1 Si at 2.24, 1 Si at 2.33", "height_over_the_clean_slab's_outermost_atom_A": -0.58, "most_displaced_atom_of_the_slab": "H, by 2.20 Å, with its neighbours 1 Si at 1.50 Å", "adatom's_Hirshfeld_moment_muB": 0.0, "highest_filled_and_lowest_empty_level_at_the_sampled_k_points_from_the_vacuum_eV": {"r²SCAN+rVV10": [-5.19, -3.83]}, "atoms_around_the_adatom_A": "Si 0.00 0.00 0.00; H -0.71 -0.91 0.96; Si -1.04 1.89 -0.58; Si 1.86 -1.19 -0.75; Si -1.93 -0.01 -1.95; H 2.51 -1.89 0.40; Si 0.67 2.70 -2.03; Si 0.62 -2.70 -2.07; Si -2.89 -1.86 -0.81; H -3.29 -1.52 0.59; Si -0.65 -1.30 -3.47; Si -1.19 -3.57 -0.83; Si 3.34 0.09 -2.04; H -0.81 -3.94 0.56"}, "other site 2": {"energy_over_the_lowest_site_eV": 0.045, "nearest_neighbours_A": "1 Si at 2.24, 1 Si at 2.38, 1 Si at 2.50", "height_over_the_clean_slab's_outermost_atom_A": -1.16, "most_displaced_atom_of_the_slab": "H, by 2.20 Å, with its neighbours 1 Si at 1.50 Å", "adatom's_Hirshfeld_moment_muB": 0.0, "highest_filled_and_lowest_empty_level_at_the_sampled_k_points_from_the_vacuum_eV": {"r²SCAN+rVV10": [-5.19, -3.83]}, "atoms_around_the_adatom_A": "Si 0.00 0.00 0.00; Si 1.04 -1.89 0.59; Si 1.71 0.81 -1.45; Si -0.88 -1.91 -1.36; H 0.34 -2.79 1.55; Si 0.39 2.26 -2.75; Si -2.35 -0.51 -2.68; H -2.49 2.38 1.17; Si 3.55 1.70 -0.25; Si -2.86 2.72 -0.23; H 3.20 2.10 1.15; Si -1.07 3.63 -1.47; Si -3.79 0.92 -1.43; Si -1.85 -3.75 -0.23"}, "rearranged structure": {"energy_over_the_lowest_site_eV": -0.698, "nearest_neighbours_A": "2 H at 1.49, 2 Si at 2.41", "height_over_the_clean_slab's_outermost_atom_A": 0.09, "most_displaced_atom_of_the_slab": "H, by 2.60 Å, with its neighbours 1 Si at 1.49 Å", "adatom's_Hirshfeld_moment_muB": 0.0, "highest_filled_and_lowest_empty_level_at_the_sampled_k_points_from_the_vacuum_eV": {"r²SCAN+rVV10": [-5.21, -3.51]}, "atoms_around_the_adatom_A": "Si 0.00 0.00 0.00; H 0.24 -0.25 1.45; H -1.05 1.05 -0.11; Si -0.66 -1.77 -1.49; Si 1.77 0.66 -1.49; Si 0.18 -0.18 -3.01; Si 0.93 -3.57 -1.51; Si 3.57 -0.93 -1.51; H 1.36 -3.92 -0.12; H 3.93 -1.36 -0.12"}}, "in_the_other_searches": {"rev-vdW-DF2": {"lowest site": {"nearest_neighbours_A": "2 Si at 2.35", "size_of_the_adatom's_moment_muB": 0.0}, "saddle of the easiest hop": {"nearest_neighbours_A": "1 H at 1.89, 1 Si at 2.39, 1 Si at 2.41, 1 H at 2.58, 1 Si at 2.74", "size_of_the_adatom's_moment_muB": 0.0}}, "PBEsol": {"lowest site": {"nearest_neighbours_A": "1 H at 1.51, 1 Si at 2.32, 1 Si at 2.33, 1 Si at 2.38", "size_of_the_adatom's_moment_muB": 0.0}, "saddle of the easiest hop": {"nearest_neighbours_A": "1 H at 1.53, 1 Si at 2.29, 1 Si at 2.33", "size_of_the_adatom's_moment_muB": 0.0}}}, "clean_surface": {"band_edges_on_a_Γ_centred_2x2_mesh_from_the_vacuum_eV": {"r²SCAN+rVV10": [-5.19, -3.77], "HSE06+D3(BJ)": [-5.43, -3.59]}, "the_same_at_the_k_points_of_the_adatom's_runs,_which_can_miss_the_edges": {"r²SCAN+rVV10": [-5.24, -3.56], "HSE06+D3(BJ)": [-5.49, -3.37]}}, "free_atom": {"moment_muB": {"r²SCAN+rVV10": 2.0, "rev-vdW-DF2": 2.0, "PBEsol": 2.0, "HSE06+D3(BJ)": 2.0}}, "notes_on_the_results": {"doubts": ["The search in r²SCAN+rVV10 ended with a site or path that DFT hadn't converged and that might change a barrier.", "The search met a structure in which the atom has gone beneath the surface, or displaced or reacted with its atoms, and which is 0.70 eV lower in r²SCAN+rVV10, 0.62 eV lower in rev-vdW-DF2 and 0.69 eV lower in PBEsol. So any barriers are those of a metastable adatom, and the barrier to that structure, which wasn't calculated, may be lower.", "In r²SCAN+rVV10 and rev-vdW-DF2 a path between sites that is lower than the hop leads down into a rearranged structure, on the corrected potential. It wasn't counted as a hop, so the atom may well sink or react before it hops, and no rates are given.", "At the lowest site one Si–H bond has gone from 1.49 to 3.33 Å, with that H 1.49 Å from the adatom. So the adsorption energy includes a partial or whole reaction with the surface, and a hop may break and remake such bonds.", "For the saddle of the hop in another direction, the program warned in HSE06+D3(BJ) that D3's coefficients switch near this geometry, which affects the adsorption energy."]}, "run_times": ["r²SCAN+rVV10 relaxation of a clean slab (80 atoms): 49 s on 16 vCPUs (AMD EPYC).", "search for sites and paths on the learned potential PET-MAD-S v1.6.0 (81 atoms): 3,443 s on 8 vCPUs (AMD EPYC).", "r²SCAN+rVV10 single points that steer the search in the DFT code, 41 runs (81 atoms): 38 to 349 s each on 16 vCPUs (AMD EPYC, AMD EPYC 9755, Intel Xeon, Intel Xeon 6975P-C, Intel Xeon Platinum 8259CL).", "search for sites and paths on the learned potential PET-MAD-S v1.6.0, corrected to the DFT points so far, 22 runs (81 atoms): 931 to 6,309 s each on 16 vCPUs (AMD EPYC, Intel Xeon).", "r²SCAN+rVV10 points that settle a minimum, and its search for lower states, in the DFT code, 8 runs (81 atoms): 121 to 233 s each on 16 vCPUs (AMD EPYC, AMD EPYC 9755).", "r²SCAN+rVV10 points that settle a saddle, and its search for lower states, in the DFT code, 9 runs (81 atoms): 232 to 1,088 s each on 16 vCPUs (AMD EPYC, AMD EPYC 9755, Intel Xeon, Intel Xeon 6975P-C, Intel Xeon Platinum 8259CL).", "search for sites between the caps, on the learned potential PET-MAD-S v1.6.0 (81 atoms): 78 s on 16 vCPUs (AMD EPYC).", "search for sites between the caps, on the learned potential PET-OMat-S v1.0.0 (81 atoms): 42 s on 16 vCPUs (Intel Xeon).", "r²SCAN+rVV10 single point of a clean slab, with the search for lower states, in the DFT code (80 atoms): 44 s on 16 vCPUs (AMD EPYC).", "r²SCAN+rVV10 states of a free atom in the DFT code (1 atoms): 153 s on 8 vCPUs (AMD EPYC).", "r²SCAN+rVV10 single point of a clean slab, for its band edges, in the DFT code (80 atoms): 6 s on one H200.", "r²SCAN+rVV10 single points for the adatom's vibrations in the DFT code, 3 runs (81 atoms): 82 to 147 s each on 16 vCPUs (AMD EPYC 9755, Intel Xeon).", "rev-vdW-DF2 relaxation of a clean slab, 2 runs (80 atoms): 25 to 51 s each on 16 vCPUs (AMD EPYC).", "rev-vdW-DF2 single point of a clean slab, with the search for lower states, in the DFT code (80 atoms): 38 s on 16 vCPUs (AMD EPYC).", "rev-vdW-DF2 states of a free atom in the DFT code (1 atoms): 146 s on 8 vCPUs (AMD EPYC).", "rev-vdW-DF2 points that settle a minimum, and its search for lower states, in the DFT code, 7 runs (81 atoms): 96 to 811 s each on 16 vCPUs (AMD EPYC, Intel Xeon).", "rev-vdW-DF2 points that settle a saddle, and its search for lower states, in the DFT code, 11 runs (81 atoms): 88 to 325 s each on 16 vCPUs (AMD EPYC, Intel Xeon).", "rev-vdW-DF2 single points that steer the search in the DFT code, 32 runs (81 atoms): 49 to 226 s each on 16 vCPUs (AMD EPYC, AMD EPYC 9755, Intel Xeon, Intel Xeon 6975P-C, Intel Xeon Platinum 8488C).", "PBEsol relaxation of a clean slab, 2 runs (80 atoms): 16 to 35 s each on 16 vCPUs (AMD EPYC).", "PBEsol single point of a clean slab, with the search for lower states, in the DFT code (80 atoms): 31 s on 16 vCPUs (AMD EPYC).", "PBEsol states of a free atom in the DFT code (1 atoms): 57 s on 8 vCPUs (AMD EPYC).", "PBEsol points that settle a minimum, and its search for lower states, in the DFT code, 6 runs (81 atoms): 61 to 289 s each on 16 vCPUs (AMD EPYC, Intel Xeon).", "PBEsol points that settle a saddle, and its search for lower states, in the DFT code, 8 runs (81 atoms): 111 to 248 s each on 16 vCPUs (AMD EPYC, Intel Xeon).", "PBEsol single points that steer the search in the DFT code, 33 runs (81 atoms): 23 to 163 s each on 16 vCPUs (AMD EPYC, AMD EPYC 9755, Intel Xeon, Intel Xeon 6975P-C).", "HSE06+D3(BJ) single point of a clean slab, with the search for lower states, in the DFT code (80 atoms): 23 s on one H200.", "HSE06+D3(BJ) states of a free atom in the DFT code (1 atoms): 137 s on 8 vCPUs (AMD EPYC).", "HSE06+D3(BJ) single point of a clean slab, for its band edges, in the DFT code (80 atoms): 9 s on one H200.", "HSE06+D3(BJ) single points, with the search for lower states, in the DFT code (81 atoms): 43 s on one H100."]}